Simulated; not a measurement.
{"formula": "CaZn4Ge3", "space_group": "P4/mmm", "property": "Bader charges", "method": {"name": "r²SCAN, with Bader's analysis of the density", "program": "our DFT code", "known_error": "In our tests on over 100 crystals, our DFT code's and VASP's mean charges of an element differed by 0.01 e in the median, and by about 0.3 e at most, in perchlorates, where our DFT code's match a calculation with all the electrons."}, "notes": ["Sites are numbered by element in the order of the structure's list, and are given only where an element's atoms differ by 0.05 e or more.", "A Bader charge is not an oxidation state: in a salt it's usually smaller, and in an alloy it also counts how the atoms share the space.", "Our own script averages the atoms' charges, and gives any maximum of the density on a bond between two like atoms of a non-metal or metalloid to those atoms.", "Electrons between the atoms, as in an electride, count as an atom's unless the density has a maximum there."], "structure": {"cell": {"a": 4.308, "c": 8.021}, "sites": [["Ca", "1a", 0, 0, 0], ["Zn", "4i", 0, 0.5, 0.32], ["Ge", "1b", 0, 0, 0.5], ["Ge", "2h", 0.5, 0.5, 0.1539]], "relaxed_in": "r²SCAN", "starting_structure": "a calculated one from the Alexandria database"}, "values": {"mean_charges_e": {"Ca": 1.43, "Zn": 0.24, "Ge": -0.8}, "charges_of_unlike_sites_e": {"Ge1": -0.74, "Ge2": -0.83}, "mean_basin_volumes_Å3": {"Ca": 14.6, "Zn": 16.0, "Ge": 23.4}}, "ground_state": {"method": "r²SCAN", "program": "our DFT code", "energy_above_hull_meV_per_atom": 62, "magnetic_order": "none"}, "run_times": {"this_property": ["Our DFT code, r²SCAN single point with Bader charges (8 atoms, 576 k-points): 24 s on 4 vCPUs (AMD EPYC)."]}}